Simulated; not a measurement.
{"formula": "Zr2TiNi4Sb4", "space_group": "I-42m", "property": "large polarons", "method": {"name": "r²SCAN, by Fröhlich's model and Feynman's solution of it, from the band masses, the Born charges and the vibrations at Γ", "program": "dft", "known_error": "In our tests on six simple semiconductors and halides, the electrons' coupling lay within 20% of the value that follows from measurements in five (listed by Devreese, arXiv:cond-mat/0004497) and was half of it in CuCl (whose measured phonon we took from memory), and holes, edges of d or f bands and compounds of Pb, Bi or Po weren't tested."}, "notes": ["Spin–orbit coupling is left out. Where an edge is made of the levels of Sb, other than s levels, it can change that carrier's mass severalfold, and the other values change with the mass.", "Masses are in electron masses, at the polar phonons' energy from each band edge, and α is the Fröhlich coupling. The model leaves out short-range forces, which can trap a carrier whatever its α.", "Here k is in the reciprocal vectors of the cell that is given."], "caution": "Some of these results are doubtful; see the notes after them.", "structure": {"cell": {"a": 6.006, "c": 11.909}, "sites": [["Zr", "4d", 0, 0.5, 0.25], ["Ti", "2a", 0, 0, 0], ["Ni", "8i", 0.234, 0.234, 0.1254], ["Sb", "4c", 0, 0.5, 0], ["Sb", "4e", 0, 0, 0.2633]], "relaxed_in": "r²SCAN", "starting_structure": "a calculated one from the Open Quantum Materials Database"}, "values": {"electron_frohlich_coupling": 0.221, "electron_polaron_binding_meV": 7.1, "electron_polaron_mass_m_e": 1.1, "hole_frohlich_coupling": 0.194, "hole_polaron_binding_meV": 6.2, "hole_polaron_mass_m_e": 0.72, "mean_longitudinal_polar_phonon_meV": 32}, "ground_state": {"method": "r²SCAN", "program": "dft", "energy_above_hull_meV_per_atom": 13, "magnetic_order": "none"}, "notes_on_the_results": {"notes": ["ε∞ is 18.84 and ε₀ is 23.2, and 1/ε∞ − 1/ε₀, as a mean over directions, is 0.00999. The longitudinal polar modes that screen most lie between 27 and 34 meV.", "Electrons, at a point near k = (0.06, 0, 1): the conductivity mass is 1.0, and α uses ⟨√m⟩² = 1.2, over 2 bands. Summed over the polar modes, α is 0.22, and with a mean phonon of 32 meV the length √(ħ/2mω) is 10.1 Å. The polaron is bound by 7.1 meV, and its mass is 1.1. With the band's anisotropy, the coupling is taken to add to the polaron's mass as α = 0.27 would in a round band. By direction and band, the masses run from about 0.49 to 2.9 or more, so one mass stands for them only roughly.", "Holes, at the zone-boundary point k = (0.5, 0.5, 0): the conductivity mass is 0.69, and α uses ⟨√m⟩² = 0.86. Summed over the polar modes, α is 0.19, and with a mean phonon of 32 meV the length √(ħ/2mω) is 11.8 Å. The polaron is bound by 6.2 meV, and its mass is 0.72. With the band's anisotropy, the coupling is taken to add to the polaron's mass as α = 0.26 would in a round band. By direction and band, the masses run from about 0.40 to 5.3 or more, so one mass stands for them only roughly.", "With so narrow a calculated gap, ε∞ and a light band's mass can be far off, and the polarons' values with them.", "The remaining notes are on the crystal's structure and ground state.", "Without spin–orbit coupling, a narrow gap in r²SCAN of a compound of Sb, Te, Hg or Tl can be too wide as well as too narrow."]}, "run_times": {"this_property": ["r²SCAN DFPT Γ-point phonons, permittivity and Born charges with their ground state (11 atoms, 5×5×5 k-mesh, further k-points of its own for the field's response): 69 s on 16 vCPUs (AMD EPYC).", "r²SCAN single point with band energies (11 atoms, 5×5×5 k-mesh, bands at 99 k-points): 13 s on 16 vCPUs (AMD EPYC).", "r²SCAN single point with band energies (11 atoms, 5×5×5 k-mesh, bands at 42 k-points): 27 s on 4 vCPUs (AMD EPYC).", "Together these used 24 vCPU-minutes."]}}